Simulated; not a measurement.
{"formula": "Cd3ZnO4", "space_group": "Pmn2_1", "property": "surface energy and band edges", "of": {"face": "(0 1 0)", "termination": "Cd2O2, with CdZnO at 0.97 Å beneath it as cut"}, "method": {"name": "r²SCAN on a slab, with HSE06 for the band edges that are marked so", "program": "dft", "known_error": "In our tests on ten faces, ionisation energies were on average 0.4 eV off in HSE06 and 0.8 in r²SCAN, and up to 1.1 and 1.7 too low (MgO), and seven faces' affinities 0.3 and 0.4 eV off on average, and up to 0.9 and 1.2; the surface energy is untested."}, "notes": ["The band edges are the crystal's own, and leave out the face's states in the gap.", "The cut breaks 10.2 Cd–O (2.20 Å) bonds per nm², for the two new faces together.", "The slab is bare and stoichiometric. A learned potential (PET-OMat) chose its cut and starting positions, from which r²SCAN relaxed it, with its middle held. A reconstruction may have been missed.", "The remaining notes are on the crystal's structure and ground state.", "The gap of an oxide of Zn, Cd, In or tetravalent Sn in r²SCAN is often half the real one."], "structure": {"cell": {"a": 7.052, "b": 6.117, "c": 5.57}, "sites": [["Cd", "2a", 0, 0.1581, 0], ["Cd", "4b", 0.2477, 0.3307, 0.498], ["Zn", "2a", 0, 0.8292, 0.4963], ["O", "2a", 0, 0.1361, 0.6028], ["O", "2a", 0, 0.8259, 0.1433], ["O", "4b", 0.233, 0.6771, 0.6003]], "relaxed_in": "r²SCAN", "starting_structure": "a calculated one from the Alexandria database", "slab": {"atoms": 48, "thickness_A": 18.4, "surface_cell": {"a": 5.57, "b": 7.05, "gamma": 90.0}}}, "values": {"surface_energy_J_per_m2": 0.93, "ionisation_energy_eV": 5.7, "electron_affinity_eV": 5.43, "ionisation_energy_hse06_eV": 6.38, "electron_affinity_hse06_eV": 5.08, "gap_at_face_eV": 0.1, "filled_surface_states_above_valence_top_eV": 0.17, "tensile_surface_stress_averaged_over_directions_N_per_m": -1.1, "outer_atoms_move_out_from_slab_middle_A": {"O": -0.01, "Cd": -0.32}}, "ground_state": {"method": "r²SCAN", "program": "dft", "energy_above_hull_meV_per_atom": 62, "magnetic_order": "none"}, "notes_on_the_results": {"notes": ["Another cut of this face gives 0.95 J/m²."]}, "run_times": {"this_property": ["The learned potential PET-OMat, first guess at the structure, which DFT may not use (16 atoms): 9 s on 4 vCPUs (AMD EPYC).", "The learned potential PET-OMat, screening and relaxations of candidate slabs, 4 runs (at most 128 atoms): from 64 s (1 face) to 11 min (13 faces) on 16 vCPUs (AMD EPYC), summing to 17 min.", "r²SCAN relaxation in a fixed cell, 4 runs (cell with vacuum): from 61 s (32 atoms, 16 k-points, 5 steps) to 2.7 min (48 atoms, 12 k-points, 4 steps) on 4 vCPUs (Intel Xeon), summing to 7.4 min.", "r²SCAN relaxation in a fixed cell (48 atoms, 12 k-points, cell with vacuum, 4 steps): 44 s on 16 vCPUs (Intel Xeon).", "r²SCAN single point, 8 runs: from 21 s (16 atoms, 150 k-points) to 3.5 min (48 atoms, 18 k-points, cell with vacuum) on 4 vCPUs, summing to 11 min.", "r²SCAN relaxation in a fixed cell, 5 runs (cell with vacuum): from 35 s (48 atoms, 16 k-points, 5 steps) to 88 s (80 atoms, 12 k-points, 4 steps) on 16 vCPUs (AMD EPYC), summing to 4.7 min.", "r²SCAN single point, 6 runs (cell with vacuum): from 30 s (48 atoms, 24 k-points) to 92 s (48 atoms, 30 k-points) on 16 vCPUs, summing to 5.7 min.", "r²SCAN single point, 5 runs (cell with vacuum): from 29 s (32 atoms, 9 k-points) to 50 s (48 atoms, 6 k-points) on 4 vCPUs (AMD EPYC), summing to 3.3 min.", "r²SCAN single point with band energies, 5 runs (cell with vacuum): from 60 s (48 atoms, 24 k-points, bands at 22 k-points) to 2.5 min (80 atoms, 18 k-points, bands at 18 k-points) on 16 vCPUs (AMD EPYC), summing to 8.1 min.", "r²SCAN single point with band energies, 2 runs (16 atoms, bands at 1 k-point): 18 s (64 k-points) and 21 s (72 k-points) on 4 vCPUs (AMD EPYC).", "HSE06 single point (16 atoms, 64 k-points): 25 s on 16 vCPUs (AMD EPYC).", "HSE06 single point, 5 runs (cell with vacuum): from 51 s (32 atoms, 9 k-points) to 85 s (48 atoms, 6 k-points) on 16 vCPUs (AMD EPYC), summing to 5.7 min.", "Together these used 13 vCPU-hours.", "These runs were for 5 cuts of its faces together."]}}